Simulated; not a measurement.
{"series": "Responses to fields and strains: ZrO2 with 2 X on cation sites, in a cell of 32 formula units, as a (001) film at +2% strain", "what_changes": "the element X", "about": "These values are gathered from the members' own records, and the series may have further members that aren't given here. A pair of members is compared in the methods that have both. The methods disagree on it if two put it in opposite orders, each by more than any stated margin, and it's otherwise too close to tell if one is within that margin. Signs are counted likewise. A percentage is null where the mean size is within the margin. Agreement between methods doesn't show that they're right.", "quantities": [{"quantity": "the polar phase's static permittivity normal to the film", "methods_and_checks": ["DFT, for one domain at 0 K, from structures that the learned potential PET-MAD proposed. Each functional has its own relaxations. Against measurements, the static permittivity of stress-free cells in r²SCAN+rVV10 had errors of −31 to +145% (8 values) in HfO2 and its alloys and −11 to +27% (6 values) in ZrO2 and its alloys."], "members": [{"member": "Si", "note": "No value in r²SCAN+rVV10. It distorted past our own limits for counting it as that phase, or changed its variant."}, {"member": "Ge", "r²SCAN+rVV10": 32.6, "PBEsol": 33.1, "LDA": 30.5}, {"member": "Ce", "r²SCAN+rVV10": 30.7, "r²SCAN": 32.0, "PBEsol": 31.6, "LDA": 29.1}, {"member": "Ti", "r²SCAN+rVV10": 31.8, "r²SCAN": 34.0, "PBEsol": 32.7, "LDA": 30.2}, {"member": "Sn", "r²SCAN+rVV10": 29.3, "r²SCAN": 30.6, "PBEsol": 30.2, "LDA": 28.2}], "agreement": {"margin": 0.3, "all methods": {"on_each_member's_sign": {"agree": 4, "disagree": 0}, "on_each_pair's_order": {"agree": 5, "disagree": 0, "too_close_to_tell": 1}}, "PBEsol against r²SCAN+rVV10": {"on_each_member's_sign": {"agree": 4, "disagree": 0}, "on_each_pair's_order": {"agree": 6, "disagree": 0}, "mean_difference": 0.8, "mean_absolute_difference_as_percent_of_the_mean_size": 2.6, "mean_absolute_difference_in_changes_between_members_as_percent_of_their_mean_size": 10.9}, "LDA against r²SCAN+rVV10": {"on_each_member's_sign": {"agree": 4, "disagree": 0}, "on_each_pair's_order": {"agree": 5, "disagree": 0, "too_close_to_tell": 1}, "mean_difference": -1.6, "mean_absolute_difference_as_percent_of_the_mean_size": 5.1, "mean_absolute_difference_in_changes_between_members_as_percent_of_their_mean_size": 27.3}, "r²SCAN against r²SCAN+rVV10": {"on_each_member's_sign": {"agree": 3, "disagree": 0}, "on_each_pair's_order": {"agree": 3, "disagree": 0}, "mean_difference": 1.6, "mean_absolute_difference_as_percent_of_the_mean_size": 5.2, "mean_absolute_difference_in_changes_between_members_as_percent_of_their_mean_size": 36.0}}}, {"quantity": "the polar phase's e33, in C/m²", "methods_and_checks": ["DFT, for one domain at 0 K, from structures that the learned potential PET-MAD proposed. Each functional has its own relaxations. Signs are for an axis along the polarisation, as counted from the fluorite structure. This quantity wasn't checked against measurements in HfO2 or ZrO2."], "members": [{"member": "Si", "note": "No value in r²SCAN+rVV10. It distorted past our own limits for counting it as that phase, or changed its variant."}, {"member": "Ge", "r²SCAN+rVV10": -2.29, "PBEsol": -2.19, "LDA": -2.31}, {"member": "Ce", "r²SCAN+rVV10": -2.37, "r²SCAN": -2.23, "PBEsol": -2.26, "LDA": -2.43}, {"member": "Ti", "r²SCAN+rVV10": -2.28, "r²SCAN": -2.24, "PBEsol": -2.18, "LDA": -2.52}, {"member": "Sn", "r²SCAN+rVV10": -2.43, "r²SCAN": -2.31, "PBEsol": -2.35, "LDA": -2.62}], "agreement": {"margin": 0.015, "all methods": {"on_each_member's_sign": {"agree": 4, "disagree": 0}, "on_each_pair's_order": {"agree": 4, "disagree": 1, "too_close_to_tell": 1}}, "PBEsol against r²SCAN+rVV10": {"on_each_member's_sign": {"agree": 4, "disagree": 0}, "on_each_pair's_order": {"agree": 5, "disagree": 0, "too_close_to_tell": 1}, "mean_difference": 0.0975, "mean_absolute_difference_as_percent_of_the_mean_size": 4.2, "mean_absolute_difference_in_changes_between_members_as_percent_of_their_mean_size": 17.0}, "LDA against r²SCAN+rVV10": {"on_each_member's_sign": {"agree": 4, "disagree": 0}, "on_each_pair's_order": {"agree": 4, "disagree": 1, "too_close_to_tell": 1}, "mean_difference": -0.128, "mean_absolute_difference_as_percent_of_the_mean_size": 5.4, "mean_absolute_difference_in_changes_between_members_as_percent_of_their_mean_size": 149.1}, "r²SCAN against r²SCAN+rVV10": {"on_each_member's_sign": {"agree": 3, "disagree": 0}, "on_each_pair's_order": {"agree": 2, "disagree": 0, "too_close_to_tell": 1}, "mean_difference": 0.1, "mean_absolute_difference_as_percent_of_the_mean_size": 4.2, "mean_absolute_difference_in_changes_between_members_as_percent_of_their_mean_size": 66.7}}}, {"quantity": "the polar phase's d33 with its plane clamped, in pm/V", "methods_and_checks": ["DFT, for one domain at 0 K, from structures that the learned potential PET-MAD proposed. Each functional has its own relaxations. Signs are for an axis along the polarisation, as counted from the fluorite structure. This quantity wasn't checked against measurements in HfO2 or ZrO2."], "members": [{"member": "Si", "note": "No value in r²SCAN+rVV10. It distorted past our own limits for counting it as that phase, or changed its variant."}, {"member": "Ge", "note": "Its own record lists a doubt. The polar phase's softest strain has a modulus of 28 GPa in r²SCAN+rVV10, 27 GPa in PBEsol and 45 GPa in LDA, so the constants d that involve it are uncertain.", "r²SCAN+rVV10": -6.88, "PBEsol": -7.0, "LDA": -6.82}, {"member": "Ce", "r²SCAN+rVV10": -7.11, "r²SCAN": -6.59, "PBEsol": -6.98, "LDA": -7.38}, {"member": "Ti", "note": "Its own record lists a doubt. The polar phase's softest strain has a modulus of 52 GPa in r²SCAN+rVV10, 33 GPa in r²SCAN, 50 GPa in PBEsol and 60 GPa in LDA, so the constants d that involve it are uncertain.", "r²SCAN+rVV10": -6.68, "r²SCAN": -6.75, "PBEsol": -6.63, "LDA": -7.7}, {"member": "Sn", "r²SCAN+rVV10": -7.16, "r²SCAN": -6.76, "PBEsol": -7.21, "LDA": -7.97}], "agreement": {"margin": 0.05, "all methods": {"on_each_member's_sign": {"agree": 4, "disagree": 0}, "on_each_pair's_order": {"agree": 1, "disagree": 2, "too_close_to_tell": 3}}, "PBEsol against r²SCAN+rVV10": {"on_each_member's_sign": {"agree": 4, "disagree": 0}, "on_each_pair's_order": {"agree": 4, "disagree": 0, "too_close_to_tell": 2}, "mean_difference": 0.0025, "mean_absolute_difference_as_percent_of_the_mean_size": 1.3, "mean_absolute_difference_in_changes_between_members_as_percent_of_their_mean_size": 50.9}, "LDA against r²SCAN+rVV10": {"on_each_member's_sign": {"agree": 4, "disagree": 0}, "on_each_pair's_order": {"agree": 3, "disagree": 2, "too_close_to_tell": 1}, "mean_difference": -0.51, "mean_absolute_difference_as_percent_of_the_mean_size": 7.8, "mean_absolute_difference_in_changes_between_members_as_percent_of_their_mean_size": 226.3}, "r²SCAN against r²SCAN+rVV10": {"on_each_member's_sign": {"agree": 3, "disagree": 0}, "on_each_pair's_order": {"agree": 0, "disagree": 1, "too_close_to_tell": 2}, "mean_difference": 0.283, "mean_absolute_difference_as_percent_of_the_mean_size": 4.7, "mean_absolute_difference_in_changes_between_members_as_percent_of_their_mean_size": 122.9}}}, {"quantity": "the tetragonal phase's static permittivity normal to the film, with its fourfold axis in the film's plane", "methods_and_checks": ["DFT, for one domain at 0 K, from structures that the learned potential PET-MAD proposed. Each functional has its own relaxations. Against measurements, the static permittivity of stress-free cells in r²SCAN+rVV10 had errors of −31 to +145% (8 values) in HfO2 and its alloys and −11 to +27% (6 values) in ZrO2 and its alloys."], "members": [{"member": "Si", "note": "In every method the tetragonal cell has distorted with the cell's own period, and only 10% of the Hf and Zr that could have eight bonds keep them. That can halve its permittivity.", "r²SCAN+rVV10": 30.5, "LDA": 26.0}, {"member": "Ge", "note": "In every method the tetragonal cell has distorted with the cell's own period, and only 0 to 10% of the Hf and Zr that could have eight bonds keep them. That can halve its permittivity.", "r²SCAN+rVV10": 27.5, "r²SCAN": 25.6, "PBEsol": 26.4, "LDA": 26.7}, {"member": "Ce", "note": "In every method the tetragonal cell has distorted with the cell's own period, and only 0% of the Hf and Zr that could have eight bonds keep them. That can halve its permittivity.", "r²SCAN+rVV10": 21.6, "r²SCAN": 21.9, "PBEsol": 22.0, "LDA": 20.8}], "agreement": {"margin": 0.3, "all methods": {"on_each_member's_sign": {"agree": 3, "disagree": 0}, "on_each_pair's_order": {"agree": 2, "disagree": 1}}, "LDA against r²SCAN+rVV10": {"on_each_member's_sign": {"agree": 3, "disagree": 0}, "on_each_pair's_order": {"agree": 2, "disagree": 1}, "mean_difference": -2.03, "mean_absolute_difference_as_percent_of_the_mean_size": 7.7, "mean_absolute_difference_in_changes_between_members_as_percent_of_their_mean_size": 41.6}, "r²SCAN against r²SCAN+rVV10": {"on_each_member's_sign": {"agree": 2, "disagree": 0}, "on_each_pair's_order": {"agree": 1, "disagree": 0}, "mean_difference": -0.8, "mean_absolute_difference_as_percent_of_the_mean_size": 4.5, "mean_absolute_difference_in_changes_between_members_as_percent_of_their_mean_size": 37.3}, "PBEsol against r²SCAN+rVV10": {"on_each_member's_sign": {"agree": 2, "disagree": 0}, "on_each_pair's_order": {"agree": 1, "disagree": 0}, "mean_difference": -0.35, "mean_absolute_difference_as_percent_of_the_mean_size": 3.1, "mean_absolute_difference_in_changes_between_members_as_percent_of_their_mean_size": 25.4}}}, {"quantity": "the monoclinic phase's static permittivity normal to the film, with its long axis (when stress-free) in the film's plane and its twofold axis in the film's plane", "methods_and_checks": ["DFT, for one domain at 0 K, from structures that the learned potential PET-MAD proposed. Each functional has its own relaxations. Against measurements, the static permittivity of stress-free cells in r²SCAN+rVV10 had errors of −31 to +145% (8 values) in HfO2 and its alloys and −11 to +27% (6 values) in ZrO2 and its alloys."], "members": [{"member": "Si", "r²SCAN+rVV10": 21.1, "r²SCAN": 21.5, "PBEsol": 21.9, "LDA": 20.7}, {"member": "Ge", "r²SCAN+rVV10": 22.4, "r²SCAN": 22.3, "PBEsol": 23.2, "LDA": 21.9}, {"member": "Ce", "r²SCAN+rVV10": 23.0, "r²SCAN": 23.5, "PBEsol": 24.0, "LDA": 22.7}, {"member": "Ti", "r²SCAN+rVV10": 24.5, "r²SCAN": 25.4, "PBEsol": 25.1, "LDA": 23.5}, {"member": "Sn", "r²SCAN+rVV10": 22.4, "r²SCAN": 22.9, "PBEsol": 23.3, "LDA": 21.8}], "agreement": {"margin": 0.2, "all methods": {"on_each_member's_sign": {"agree": 5, "disagree": 0}, "on_each_pair's_order": {"agree": 9, "disagree": 0, "too_close_to_tell": 1}}, "r²SCAN against r²SCAN+rVV10": {"on_each_member's_sign": {"agree": 5, "disagree": 0}, "on_each_pair's_order": {"agree": 9, "disagree": 0, "too_close_to_tell": 1}, "mean_difference": 0.44, "mean_absolute_difference_as_percent_of_the_mean_size": 2.1, "mean_absolute_difference_in_changes_between_members_as_percent_of_their_mean_size": 28.4}, "PBEsol against r²SCAN+rVV10": {"on_each_member's_sign": {"agree": 5, "disagree": 0}, "on_each_pair's_order": {"agree": 9, "disagree": 0, "too_close_to_tell": 1}, "mean_difference": 0.82, "mean_absolute_difference_as_percent_of_the_mean_size": 3.6, "mean_absolute_difference_in_changes_between_members_as_percent_of_their_mean_size": 12.2}, "LDA against r²SCAN+rVV10": {"on_each_member's_sign": {"agree": 5, "disagree": 0}, "on_each_pair's_order": {"agree": 9, "disagree": 0, "too_close_to_tell": 1}, "mean_difference": -0.56, "mean_absolute_difference_as_percent_of_the_mean_size": 2.5, "mean_absolute_difference_in_changes_between_members_as_percent_of_their_mean_size": 21.6}}}]}